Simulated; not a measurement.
{"formula": "Bi2FeF8", "space_group": "C2/m", "property": "magnetic ground state among collinear orders", "method": {"name": "r²SCAN+U (U = 2.5 eV on Fe)", "program": "dft", "known_error": "On oxides and halides with a U in our tests, it told rightly whether a magnet has a net moment or is an antiferromagnet in 158 of 184, missed measured ordered moments by 0.3 μB on average, and gave an order to 10 of 11 that really have none. Its competing phases and elements may have used one too. Put on one zero, their energies agreed within 0.13 meV per atom in nine of ten, but about one magnetic run in fifty ended in another state."}, "notes": ["The moments are spins alone, and a site's is that within a sphere whose radius is about 0.4 of its atom's shortest bond.", "A label such as F1 counts that element's sites, in the structure's order.", "The values with spin–orbit coupling rest on a further run, with no atom moved and the spins started along c. All the others leave it out.", "In our tests on five chlorides and bromides, the gap in r²SCAN with a U was up to 1.5 eV too narrow. We have tested no fluoride, whose gap may be several eV too narrow.", "With spin–orbit coupling a gap in r²SCAN+U is usually too narrow, so it needn't be nearer the real one than the gap without."], "caution": "Some of these results are doubtful; see the notes after them.", "structure": {"cell": {"a": 9.916, "b": 7.324, "c": 4.689, "beta": 109.29}, "sites": [["Bi", "4i", 0.3233, 0, 0.6447], ["Fe", "2a", 0, 0, 0], ["F", "4i", 0.1291, 0, 0.7529], ["F", "4i", 0.411, 0, 0.1625], ["F", "8j", 0.1485, 0.1898, 0.2637]], "relaxed_in": "r²SCAN+U (U = 2.5 eV on Fe)", "starting_structure": "a guess, made by putting other elements into another crystal's structure, and relaxing or resizing it with learned potentials"}, "values": {"magnetic_order": "antiferromagnetic", "kind_of_order_is_decided_in_this_method": true, "net_moment_μB_per_formula_unit": 0.0, "site_moments_μB": {"Fe": [3.44, -3.44], "F1": [0.03, -0.03]}, "with_spin_orbit": {"sizes_of_spin_moments_μB": {"Fe": 3.44}}, "without_it_on_the_same_k_points": {"sizes_of_spin_moments_μB": {"Fe": 3.44}}, "list_of_orders": [{"order": "the ground state's order (spins opposed in all of the Fe–Fe pairs at 4.69 Å and none at 6.16 Å)", "energy_meV_per_magnetic_atom": -0.7}, {"order": "spins opposed in none of the Fe–Fe pairs at 4.69 Å and half at 6.16 Å", "energy_meV_per_magnetic_atom": -0.6}, {"order": "spins opposed in all of the Fe–Fe pairs at 4.69 Å and half at 6.16 Å", "energy_meV_per_magnetic_atom": -0.6}, {"order": "spins opposed in none of the Fe–Fe pairs at 4.69 Å and all at 6.16 Å", "energy_meV_per_magnetic_atom": -0.6}, {"order": "parallel spins", "energy_meV_per_magnetic_atom": 0}]}, "ground_state": {"method": "r²SCAN+U", "program": "dft", "energy_above_hull_meV_per_atom": 24}, "notes_on_the_results": {"notes": ["By their coarse meshes of k-points, the list's energies can be several meV off.", "The lowest orders that were compared lie within 1 meV per magnetic atom of each other, so in this method the crystal would order only below about 10 K, if at all, unless other pairs of spins couple more strongly.", "Spins are opposed in all of the Fe–Fe pairs at 4.69 Å and in none at 6.16 Å. The spins form alternating (001) layers, 4.4 Å apart.", "This is the lowest state found from seven collinear starts. The list's distances and energies, per Fe, are from rougher runs with fewer k-points, on the structure relaxed from parallel spins. With the full k-points, and relaxed only where that promised a gain, this state lies 0.7 meV per Fe below parallel spins. Relaxing this order promised next to no gain, so its structure is the one to which the parallel start relaxed. The list leaves out further states, from +0.1 up.", "The electrons with a U may settle in several states, and this is the lowest that a search found in this cell."]}}